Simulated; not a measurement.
{"formula": "La6Sb2As3Te", "space_group": "C2/m", "property": "orbital make-up of the electronic states", "method": {"name": "r²SCAN+rVV10, with Löwdin's projections of the states", "program": "our DFT code", "known_error": "In our tests on 61 crystals, our DFT code and VASP agreed within 0.05 eV on a centre and 1 point on a share nine times in ten, but another choice of orbitals often changes a share by 10 to 60% of itself, and typically moves a centre by 0.1 eV, or by 0.3 for an early metal's d and 0.7 for a metal's p."}, "notes": ["Our DFT code projects the states on free atoms' orbitals, made orthogonal by Löwdin's method, and our own script averages over energy, so counts and shares are approximate.", "A shell's centre is the mean energy of the middle 80% of its filled states, over all its element's atoms, and its marks are the means around their 10% and 90% points. Its count includes its share of the bonds, so a formally empty shell has one too.", "Energies are from the Fermi level, and states are counted down to −12 eV, or −17 for La 5d, Sb 5s, Sb 5p, As 4s, As 4p, Te 5s and Te 5p. A shell may have gaps between its marks, so its centre is a mean and needn't be a level. Weight in a distant band can pull a mark far out, and the centre too.", "Densities of states are of both spins, and are converged to about 5%, except beside narrow peaks and in dips. Those at the Fermi level are averaged over about 0.1 eV, so beside a steep edge they take in its tail.", "The rest of the states lies in shells that aren't named, such as most elements' outer s, or in no orbital, as between the atoms. Most metals' empty p shells aren't projected on, so their neighbours' counts and shares take in part of that weight.", "The d shell of La is wide enough to take in part of the neighbours' states, so its weight in the filled states and at the Fermi level can be too high.", "The f shell of La is empty in the free atom, so its count is mixed in from other states, and its weight in the filled states and at the Fermi level depends much on the projection.", "These states are calculated without spin–orbit coupling, which would split Sb 5p and Te 5p."], "values": {"filled_shells": {"La 5d": {"electrons_per_atom": 2.0, "centre_eV": null, "lower_mark_eV": null, "upper_mark_eV": -1.1}, "La 4f": {"electrons_per_atom": 0.2, "centre_eV": -1.89, "lower_mark_eV": -4.7, "upper_mark_eV": -0.8}, "Sb 5s": {"electrons_per_atom": 1.5, "centre_eV": -8.84, "lower_mark_eV": -9.0, "upper_mark_eV": -8.6}, "Sb 5p": {"electrons_per_atom": 3.7, "centre_eV": -1.98, "lower_mark_eV": -3.1, "upper_mark_eV": -1.3}, "As 4s": {"electrons_per_atom": 1.5, "centre_eV": -10.35, "lower_mark_eV": -10.5, "upper_mark_eV": -10.1}, "As 4p": {"electrons_per_atom": 3.8, "centre_eV": -2.37, "lower_mark_eV": -3.2, "upper_mark_eV": -1.6}, "Te 5s": {"electrons_per_atom": 1.6, "centre_eV": -11.78, "lower_mark_eV": -11.9, "upper_mark_eV": -11.5}, "Te 5p": {"electrons_per_atom": 4.4, "centre_eV": -3.51, "lower_mark_eV": -4.1, "upper_mark_eV": -2.3}}, "states_at_the_fermi_level_per_eV_per_atom": 0.22, "mean_states_per_eV_per_atom_in_ranges_from_the_fermi_level": {"−1.5 to 0 eV": 0.26, "−0.3 to 0 eV": 0.18, "0 to 0.3 eV": 0.32, "0 to 1.5 eV": 0.64}, "shares_at_the_fermi_level_percent": {"La 5d": 75, "La 4f": 9, "As 4p": 5, "Sb 5p": 5, "Te 5p": 2, "the rest": 3}, "states_at_the_fermi_level_per_eV_per_atom_of_its_element": {"La 5d": 0.34, "La 4f": 0.041, "Sb 5s": 0.001, "Sb 5p": 0.071, "As 4s": 0.001, "As 4p": 0.049, "Te 5s": 0.001, "Te 5p": 0.042}}, "structure": {"cell": {"a": 19.57, "b": 4.466, "c": 8.996, "beta": 103.77}, "sites": [["La", "4i", 0.164, 0, 0.0912], ["La", "4i", 0.1719, 0, 0.576], ["La", "4i", 0.4964, 0, 0.7644], ["Sb", "4i", 0.3344, 0, 0.1686], ["As", "2a", 0, 0, 0], ["As", "4i", 0.3344, 0, 0.6662], ["Te", "2c", 0, 0, 0.5]], "relaxed_in": "r²SCAN+rVV10", "starting_structure": "a calculated one from the Alexandria database"}, "ground_state": {"method": "r²SCAN+rVV10", "program": "our DFT code", "energy_above_hull_meV_per_atom": 7, "magnetic_order": "none"}, "notes_on_the_results": {"notes": ["Part of La 5d lies far down, among the s bands, which pull its lower mark down to −8.0 eV, and can pull its centre too, which comes out at −2.70 eV, so neither is given as a value.", "Within 1.5 eV of the Fermi level the density of states, per eV and atom and averaged over about 0.1 eV, is highest (1.47) at the upper end of that range. Within 1.5 eV of the Fermi level it is lowest (0.035) at −0.70 eV."]}, "run_times": {"this_property": ["Our DFT code, r²SCAN+rVV10 single point with density of states (12 atoms, 256 k-points, 1,800-point k-mesh for the density of states): 2.1 min on 16 vCPUs (AMD EPYC)."]}}